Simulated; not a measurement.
{"material": "amorphous Ge₁₈Si₁₇Te₆₅", "family": "chalcogenide glasses", "design": {"Ge": 18, "As": 0, "Sb": 0, "Si": 17, "Ga": 0, "chalcogens": {"Te": 100}}, "nominal_atomic_percent": {"Ge": 18, "Si": 17, "Te": 65.0}, "method": "A learned potential (a NEP fitted to r²SCAN-D3) cooled 16 melts of about 400 atoms from 1400 K at 0.5 K/ps in LAMMPS. The melts were cooled under 0.1 GPa, which was then released. The densities and neighbours are the potential's, at 300 K, over the 16 that stayed amorphous. The mean coordination counts an atom's neighbours, which lie within 1.18 times the sum of the covalent radii. The neighbours are counted in the same way. The rest are means over small cells, which the potential quenched faster. r²SCAN-D3 in the DFT code relaxed the atoms without spin, in a cell whose volume the potential had set, and HSE06 was run on the result. A gap lies between a cell's highest filled and lowest empty levels at Γ. The gap without tail states leaves about four orbitals per hundred atoms out of each band. The formation energy is from the elements' crystals, with no correction. The quench is many orders of magnitude faster than any real melt's, and the glass has no hydrogen or pores, so a deposited film may be denser or lighter. This composition may crystallise or unmix when it is really melted. In tests r²SCAN-D3 lowered the potential's resting cells by 20 to 75 meV/atom, so the potential's structures are approximate.", "check_against_measurements": {"summary": "This method's density was compared with 44 bulk chalcogenide glasses. It was 5% low on average and 12% low at worst, and a change between any two was off by 4.4% (root mean square). Between like glasses of one series it did no better than keeping the volume of an atom constant. The error follows the composition, for a reason that is unchecked. Ge–As–Se glasses with at most 25% Ge and at least 60% Se were 6 to 10% too light and GeS₂ 12%, while selenides with 33 to 40% Ge were within 2%, glasses with Ga within about 3%, and tellurides 0 to 5% too light. The number density is the same quantity over the known mean mass, so it has the same errors. No deposited film was compared, and nor was any gap, formation energy or coordination number.", "properties": {"density": {"bar": "met", "least_change_taken_as_resolved": "13%"}, "number density": {"bar": "met", "least_change_taken_as_resolved": "13%"}}}, "density_g_per_cm3": {"mean": 4.727, "standard_error": 0.009}, "atoms_per_nm3": {"mean": 28.246, "standard_error": 0.056}, "mean_coordination": {"mean": 2.732, "standard_error": 0.005}, "formation_energy_ev_per_atom": {"mean": 0.039, "standard_error": 0.003}, "r2scan_gap_ev": {"mean": 0.389, "standard_error": 0.073}, "r2scan_gap_without_tail_states_ev": {"mean": 1.059, "standard_error": 0.045}, "hse06_gap_ev": {"mean": 0.621, "standard_error": 0.106}, "hse06_gap_without_tail_states_ev": {"mean": 1.414, "standard_error": 0.053}, "each_glass_density_g_per_cm3": [4.764, 4.699, 4.79, 4.685, 4.737, 4.663, 4.759, 4.72, 4.69, 4.745, 4.744, 4.689, 4.75, 4.732, 4.694, 4.777], "neighbours": {"Ge": {"Ge": {"number": 0.337, "distance_angstrom": 2.55}, "Si": {"number": 0.119, "distance_angstrom": 2.444}, "Te": {"number": 3.285, "distance_angstrom": 2.691}}, "Si": {"Ge": {"number": 0.126, "distance_angstrom": 2.444}, "Si": {"number": 0.347, "distance_angstrom": 2.357}, "Te": {"number": 3.527, "distance_angstrom": 2.536}}, "Te": {"Ge": {"number": 0.91, "distance_angstrom": 2.691}, "Si": {"number": 0.922, "distance_angstrom": 2.536}, "Te": {"number": 0.289, "distance_angstrom": 2.872}}}, "small_cells": {"asked": 6, "relaxed": 6, "with_hse06": 6, "whose_relaxation_ended_early": 0, "with_crystalline_order": 0}, "run_times": ["a learned potential's quench at 0.5 K/ps in LAMMPS, 4 melts to a run, 4 runs (400 atoms): 6,172 to 6,231 s each on 4 vCPUs (AMD EPYC).", "a learned potential's quench of 6 small cells in LAMMPS (80 atoms): 215 s on 4 vCPUs (AMD EPYC).", "r²SCAN-D3 relaxation, 6 runs (78 to 82 atoms): 133 to 481 s each on 16 vCPUs (AMD EPYC, Intel Xeon).", "r²SCAN-D3 single point, 6 runs (78 to 82 atoms): 9 to 24 s each on 16 vCPUs (AMD EPYC, Intel Xeon).", "HSE06 single point, 6 runs (78 to 82 atoms): 29 to 47 s each on 16 vCPUs (AMD EPYC, Intel Xeon)."]}